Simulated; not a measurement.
{"formula": "MgPt3O8", "space_group": "R-3m", "property": "orbital make-up of the electronic states", "method": {"name": "r²SCAN+rVV10, with Löwdin's projections of the states", "program": "our DFT code", "known_error": "In our tests on 61 crystals, our DFT code and VASP agreed within 0.05 eV on a centre and 1 point on a share nine times in ten, but another choice of orbitals often changes a share by 10 to 60% of itself, and typically moves a centre by 0.1 eV, or by 0.3 for an early metal's d and 0.7 for a metal's p."}, "notes": ["Our DFT code projects the states on free atoms' orbitals, made orthogonal by Löwdin's method, and our own script averages over energy, so counts and shares are approximate.", "A shell's centre is the mean energy of the middle 80% of its filled states, over all its element's atoms, and its marks are the means around their 10% and 90% points. Its count includes its share of the bonds, so a formally empty shell has one too.", "What a shell has below the lowest energy that is counted, as in the 2s bands of N, O and F, is left out, so its count can be short.", "Energies are from the Fermi level, and states are counted down to −12 eV. A shell may have gaps between its marks, so its centre is a mean and needn't be a level. Weight in a distant band can pull a mark far out, and the centre too.", "Densities of states are of both spins, and are converged to about 5%, except beside narrow peaks and in dips. Those at the Fermi level are averaged over about 0.1 eV, so beside a steep edge they take in its tail.", "The rest of the states lies in shells that aren't named, such as most elements' outer s, or in no orbital, as between the atoms. Most metals' empty p shells aren't projected on, so their neighbours' counts and shares take in part of that weight.", "These states are calculated without spin–orbit coupling, which would split Pt 5d."], "caution": "The crystal's structure or ground state is in some doubt; see the notes after the results.", "structure": {"cell": {"a": 6.172, "c": 12.656}, "sites": [["Mg", "3a", 0, 0, 0], ["Pt", "9e", 0.5, 0, 0], ["O", "6c", 0, 0, 0.2558], ["O", "18h", 0.1576, 0.8424, 0.5924]], "relaxed_in": "r²SCAN+rVV10", "starting_structure": "a calculated one from the Alexandria database"}, "values": {"filled_shells": {"Pt 5d": {"electrons_per_atom": 7.4, "centre_eV": -4.17, "lower_mark_eV": -7.3, "upper_mark_eV": -0.8}, "O 2p": {"electrons_per_atom": 4.8, "centre_eV": -3.55, "lower_mark_eV": -6.9, "upper_mark_eV": -0.8}}, "states_at_the_fermi_level_per_eV_per_atom": 0.11, "mean_states_per_eV_per_atom_in_ranges_from_the_fermi_level": {"−1.5 to 0 eV": 0.72, "−0.3 to 0 eV": 0.5, "0 to 0.3 eV": 0.41, "0 to 1.5 eV": 0.11}, "shares_at_the_fermi_level_percent": {"O 2p": 57, "Pt 5d": 39, "the rest": 3}, "states_at_the_fermi_level_per_eV_per_atom_of_its_element": {"Pt 5d": 0.18, "O 2p": 0.096}}, "ground_state": {"method": "r²SCAN+rVV10", "program": "our DFT code", "energy_above_hull_meV_per_atom": 155, "magnetic_order": "none"}, "notes_on_the_results": {"notes": ["Within 1.5 eV of the Fermi level the density of states, per eV and atom and averaged over about 0.1 eV, is highest (0.96) at −1.05 eV. It stays above half of that from −2.98 to −0.12 eV, which reaches beyond those 1.5 eV. Within 1.5 eV of the Fermi level it is lowest (0.000) at +1.20 eV.", "The remaining notes are on the crystal's structure and ground state.", "The ground state's bands, in r²SCAN+rVV10, touch or overlap only slightly, and that functional can close a real gap."]}, "run_times": {"this_property": ["Our DFT code, r²SCAN+rVV10 single point with density of states (12 atoms, 6×6×6 k-mesh, 13×13×13 k-mesh for the density of states): 13 s on 16 vCPUs (AMD EPYC)."]}}